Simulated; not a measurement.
{"formula": "ScTi2O5", "space_group": "Cc", "property": "band gap", "method": {"name": "HSE06, without phonons or spin–orbit coupling", "program": "dft", "known_error": "In our tests on seven magnetic oxides of Ti or V, HSE06's gap was 0.9 to 2.2 eV wider than the measured one."}, "notes": ["The least direct gap is taken within one spin.", "HSE06's band edges were sought on its k-mesh, at points where the ground state's bands lie at or near their edges, and where its own levels pointed to a narrower gap. So a place that symmetry doesn't fix is usually taken from those bands, and is only rough.", "HSE06 can hold up moments and open a false gap in a compound that is really a metal, as many with one d electron or a mixed valence are.", "Coordinates of k are in the reciprocal axes of the conventional cell.", "The remaining notes are on the crystal's structure and ground state.", "r²SCAN+U can choose the wrong magnetic order, or give one to a crystal that really has none.", "A U can give moments to a compound with one d electron that really has none, as it does the metal SrVO₃, and VO₂, whose ions really pair.", "With a U, an order of the d orbitals can distort a crystal far more than it really does."], "structure": {"cell": {"a": 10.246, "b": 5.257, "c": 7.182, "beta": 111.27}, "sites": [["Sc", "4a", 0, 0.0037, 0], ["Ti", "4a", 0.1308, 0.4928, 0.2175], ["Ti", "4a", 0.3664, 0.0014, 0.7769], ["O", "4a", 0.0739, 0.3414, 0.9331], ["O", "4a", 0.1972, 0.1568, 0.6645], ["O", "4a", 0.3073, 0.3276, 0.3299], ["O", "4a", 0.4158, 0.1449, 0.0501], ["O", "4a", 0.493, 0.2875, 0.7489]], "relaxed_in": "r²SCAN+U (U = 1.4 eV on Ti)", "starting_structure": "a calculated one from the Alexandria database"}, "values": {"band_gap_eV": 1.46, "gap_type": "indirect", "valence_top_at": "Γ", "conduction_bottom_at": "near k = (0.46, 0.31, −0.27)", "least_direct_gap_eV": 1.54, "least_direct_gap_at": "Γ", "sizes_of_the_largest_moments_within_atomic_spheres_μB": {"Ti": 0.64}}, "ground_state": {"method": "r²SCAN+U", "program": "dft", "energy_above_hull_meV_per_atom": 18, "band_gap_eV": 0.71, "magnetic_order": "ferromagnetic"}, "notes_on_the_results": {"notes": ["Both edges belong to the majority spin.", "The remaining notes are on the crystal's structure and ground state.", "The crystal's relaxation began in space group C2/c with 16 atoms in the primitive cell, and didn't keep that symmetry."]}, "run_times": {"this_property": ["HSE06 single point with band energies (16 atoms, 45 k-points, bands at 6 k-points, spin-polarised): 71 s on 16 vCPUs (AMD EPYC)."]}}